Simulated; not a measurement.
{"formula": "C28H28Br2Cd2N4O10", "space_group": "P-1", "property": "relaxed structure and formation energy", "method": {"name": "r²SCAN+rVV10", "program": "dft", "known_error": "On molecular and organic crystals with hydrogen in our tests, none with a Hubbard U, it put 14 formation energies 0.1 eV per atom below their measured enthalpies, and made volumes 5% too small, on average. Its competing phases and elements may have used any of our builds. Put on one zero, their energies agreed within 0.13 meV per atom in nine of ten, but about one magnetic run in fifty ended in another state."}, "notes": ["The hull is built from a list of measured and predicted phases of these elements, in the same method. Most of those were relaxed by a learned potential and then loosely by DFT, which in a few left the potential's cell as it was.", "The formation energy leaves out zero-point energy, which matters with so much hydrogen.", "An organic compound can lie far above the hull and still keep, since its bonds change only over high barriers.", "The groups are judged by their atoms' distances, and leave out bonds to metals.", "A label such as N1 counts that element's sites, in the structure's order.", "The formation energy is relative to N₂ molecules, H₂ molecules, hcp Cd, graphite, O₂ molecules and solid Br₂.", "Our list of phases has no other structure of this formula, so none was compared.", "The gap in r²SCAN+rVV10 is typically 20 to 30% too narrow, by our tests."], "values": {"formation_energy_eV_per_atom": -0.361, "energy_above_hull_meV_per_atom": 191, "cohesive_energy_eV_per_atom": 4.88, "band_gap_eV": 3.08, "gap_is_direct": false, "least_direct_gap_eV": 3.1, "density_g_per_cm3": 2.03, "volume_Å3_per_atom": 10.66, "magnetic_order": "none", "covalent_groups_of_non_metals_per_formula_unit": {"C12H18N4": 1, "C8H3BrO4": 2, "H2O": 2}, "dimensions_of_bonding": 2, "is_polar": false, "nearest_neighbours_Å": {"H–O": 0.98, "H–C": 1.08, "C–O": 1.25, "N–C": 1.33, "C–C": 1.36, "C–Br": 1.91, "N–Cd": 2.27}, "neighbours": {"N1": "2 C at 1.33 and 1.38 Å (107° apart) and 1 Cd at 2.27 Å", "N2": "3 C (1 at 1.35, 1 at 1.38 and 1 at 1.46 Å)", "H1, H2, H3, H4, H5, H6, H7, H8, H11, H12, H13 and H14": "1 C at 1.08 to 1.10 Å", "H9": "1 O at 0.98 Å, facing 1 O at 1.72 Å (O–H···O 163°)", "H10": "1 O at 0.98 Å, facing 1 O at 1.82 Å (O–H···O 147°)", "Cd": "1 N at 2.27 Å and 6 O at 2.33 to 2.53 Å", "C1": "3 H at 1.09 Å and 1 C at 1.48 Å", "C2 and C4": "1 H at 1.08 Å, 1 C at 1.36 Å and 1 N at 1.38 Å (C–C–N 106 to 109°)", "C3": "2 N at 1.33 and 1.35 Å and 1 C at 1.48 Å", "C5 and C6": "2 O at 1.25 to 1.28 Å (121 to 122° apart) and 1 C at 1.49 to 1.50 Å", "C7, C11 and C12": "1 H at 1.08 Å and 2 C at 1.38 to 1.40 Å (C–C–C 119 to 120°)", "C8": "2 H at 1.09 Å (108° apart), 1 N at 1.46 Å and 1 C at 1.52 Å (N–C–C 112°)", "C9 and C10": "3 C at 1.39 to 1.50 Å", "C13": "2 C at 1.38 and 1.39 Å (122° apart) and 1 Br at 1.91 Å", "C14": "2 H at 1.09 and 1.10 Å (106° apart) and 2 C at 1.52 Å (C–C–C 113°)", "O1": "1 C at 1.27 Å and 2 Cd at 2.38 and 2.53 Å", "O2, O3 and O4": "1 C at 1.25 to 1.28 Å and 1 Cd at 2.33 to 2.52 Å (C–O–Cd 88 to 96°)", "O5": "2 H at 0.98 Å (101° apart) and 1 Cd at 2.34 Å", "Br": "1 C at 1.91 Å"}, "shortest_distances_of_other_pairs_Å": {"Cd–C": 2.76, "Cd–Cd": 3.88}, "lowest_mixture_of_other_formulas": [{"formula": "C", "share_of_atoms": 0.372}, {"formula": "H2O", "space_group": "R-3", "share_of_atoms": 0.203, "formation_energy_eV_per_atom": -1.067, "structure_is_from": "the Materials Project"}, {"formula": "Cd(NH3)2Br2", "space_group": "C2/m", "share_of_atoms": 0.149, "formation_energy_eV_per_atom": -0.63, "structure_is_by_analogy": true}, {"formula": "(NH4)2CO3·H2O", "space_group": "Pnma", "share_of_atoms": 0.115, "formation_energy_eV_per_atom": -0.855, "structure_is_from": "OQMD"}, {"formula": "NH3·H2O", "space_group": "Pbca", "share_of_atoms": 0.095, "formation_energy_eV_per_atom": -0.675}, {"formula": "Cd(OH)2", "space_group": "Cm", "share_of_atoms": 0.068, "formation_energy_eV_per_atom": -1.19, "structure_is_from": "the Materials Project"}], "energy_above_that_mixture_meV_per_atom": 191}, "structure": {"cell": {"a": 8.27, "b": 10.043, "c": 11.016, "alpha": 72.86, "beta": 75.38, "gamma": 65.91}, "sites": [["N", "2i", 0.028, 0.4171, 0.2486], ["N", "2i", 0.1865, 0.461, 0.059], ["H", "2i", 0.0573, 0.2912, 0.759], ["H", "2i", 0.0428, 0.2008, 0.2438], ["H", "2i", 0.0797, 0.7414, 0.092], ["H", "2i", 0.1742, 0.6534, 0.2354], ["H", "2i", 0.1617, 0.0698, 0.5445], ["H", "2i", 0.244, 0.2559, 0.0043], ["H", "2i", 0.2183, 0.6522, 0.9349], ["H", "2i", 0.2575, 0.5059, 0.8618], ["H", "2i", 0.5018, 0.3934, 0.641], ["H", "2i", 0.4483, 0.5566, 0.6387], ["H", "2i", 0.4588, 0.4763, 0.147], ["H", "2i", 0.4632, 0.6441, 0.0413], ["H", "2i", 0.4648, 0.756, 0.7321], ["H", "2i", 0.4938, 0.8381, 0.2482], ["Cd", "2i", 0.1474, 0.5723, 0.5562], ["C", "2i", 0.0718, 0.6626, 0.1837], ["C", "2i", 0.0807, 0.2959, 0.1941], ["C", "2i", 0.0941, 0.5157, 0.165], ["C", "2i", 0.1792, 0.3218, 0.0765], ["C", "2i", 0.2675, 0.3088, 0.4639], ["C", "2i", 0.2472, 0.8192, 0.462], ["C", "2i", 0.2655, 0.0614, 0.4615], ["C", "2i", 0.2797, 0.5315, 0.944], ["C", "2i", 0.3239, 0.9396, 0.4048], ["C", "2i", 0.3392, 0.172, 0.4108], ["C", "2i", 0.4534, 0.93, 0.295], ["C", "2i", 0.4753, 0.1595, 0.3051], ["C", "2i", 0.4723, 0.96, 0.7522], ["C", "2i", 0.4791, 0.4776, 0.9473], ["O", "2i", 0.1174, 0.3385, 0.5374], ["O", "2i", 0.1558, 0.8147, 0.5713], ["O", "2i", 0.2809, 0.7226, 0.3963], ["O", "2i", 0.3547, 0.3942, 0.4334], ["O", "2i", 0.396, 0.4795, 0.6626], ["Br", "2i", 0.2987, 0.9695, 0.9041]], "relaxed_in": "r²SCAN+rVV10", "before_relaxation": {"source": "a measured one from the Crystallography Open Database", "space_group": "P-1", "cell": {"a": 8.354, "b": 10.078, "c": 11.297, "alpha": 74.97, "beta": 74.61, "gamma": 68.42}, "sites": [["N", "2i", 0.0233, 0.418, 0.2501], ["N", "2i", 0.1853, 0.4571, 0.0652], ["H", "2i", 0.048, 0.302, 0.7639], ["H", "2i", 0.0519, 0.2104, 0.2337], ["H", "2i", 0.0659, 0.7257, 0.1032], ["H", "2i", 0.1551, 0.6608, 0.2206], ["H", "2i", 0.1714, 0.0682, 0.5288], ["H", "2i", 0.2324, 0.2538, 0.028], ["H", "2i", 0.2349, 0.6308, 0.9457], ["H", "2i", 0.2621, 0.5039, 0.8786], ["H", "2i", 0.453, 0.4061, 0.6503], ["H", "2i", 0.4562, 0.5457, 0.6295], ["H", "2i", 0.4636, 0.4889, 0.1311], ["H", "2i", 0.4795, 0.63, 0.0367], ["H", "2i", 0.48, 0.7621, 0.7189], ["H", "2i", 0.4999, 0.8535, 0.2589], ["Cd", "2i", 0.1509, 0.5746, 0.5586], ["C", "2i", 0.0634, 0.6628, 0.1832], ["C", "2i", 0.079, 0.2953, 0.1968], ["C", "2i", 0.0899, 0.5144, 0.1671], ["C", "2i", 0.1787, 0.3185, 0.0833], ["C", "2i", 0.2525, 0.3106, 0.4667], ["C", "2i", 0.2544, 0.8152, 0.461], ["C", "2i", 0.2622, 0.0623, 0.4597], ["C", "2i", 0.281, 0.5264, 0.9512], ["C", "2i", 0.3272, 0.9399, 0.4048], ["C", "2i", 0.3306, 0.1755, 0.4128], ["C", "2i", 0.4586, 0.9328, 0.299], ["C", "2i", 0.4682, 0.1652, 0.3108], ["C", "2i", 0.4735, 0.9539, 0.7454], ["C", "2i", 0.4771, 0.4751, 0.9504], ["O", "2i", 0.1007, 0.3391, 0.5333], ["O", "2i", 0.1611, 0.8126, 0.5647], ["O", "2i", 0.296, 0.7175, 0.3972], ["O", "2i", 0.3407, 0.3948, 0.4467], ["O", "2i", 0.392, 0.4918, 0.6618], ["Br", "2i", 0.2942, 0.9627, 0.8914]]}}, "measured": ["Measured at an unlisted temperature: a = 8.354 Å, b = 10.078 Å, c = 11.297 Å, α = 74.97°, β = 74.61° and γ = 68.42° (Hou et al., CrystEngComm, 2014; COD 7217813). The relaxed volume is 5.9% smaller. In the measured cell, the relaxed fractional coordinates put every atom but H within 0.20 Å of its measured place, and every H within 0.38 Å. A measured place of H is often rough, above all where it was found with X-rays, which hardly see H and put it too near the atom that it is bonded to."], "notes_on_the_results": {"notes": ["DFT reaches this structure both by itself and after a learned potential has taken the relaxation's first steps. No distortion of lower symmetry was looked for, except any that an order of spins or orbitals brings, so the crystal may be unstable against one.", "Its volume ends 6% smaller than in the measured structure from which it began. The calculation leaves out thermal and zero-point expansion.", "Through its 1 N and 6 O, Cd shares an edge with 1 Cd. That count leaves out C and Br.", "The strongest bonds, judged by their lengths, form layers, and the shortest contact between those is H–O at 1.72 Å. Between atoms other than H it is O–O at 2.67 Å.", "No moments survive from a start with parallel spins.", "The band gap is indirect, from the zone-boundary point k = (0.5, 0.5, 0.5) to the zone-boundary point k = (0.5, 0.5, 0). The least direct gap lies at the zone-boundary point k = (0.5, 0.5, 0). Here k is in the reciprocal axes of the conventional cell."]}, "run_times": {"relaxation_and_ground_state": ["The learned potential PET-MAD, first guess at the structure, which DFT may not use (74 atoms): 60 s on 4 vCPUs (AMD EPYC).", "r²SCAN+rVV10 single point, 2 runs (74 atoms, 12 k-points, spin-polarised): 24 to 26 s each on 16 vCPUs (AMD EPYC).", "r²SCAN+rVV10 relaxation, 5 runs (74 atoms): from 13 s (12 k-points, 2 steps) to 57 s (12 k-points, 15 steps) on 16 vCPUs (AMD EPYC), summing to 2.8 min.", "r²SCAN+rVV10 single point with band energies, 2 runs (74 atoms, 12 k-points): 25 s (bands at 39 k-points) and 39 s (bands at 68 k-points) on 16 vCPUs (AMD EPYC).", "Together these used 79 vCPU-minutes."]}}